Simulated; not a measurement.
{"series": "Cr adatoms at steps of Zr", "what_changes": "the step", "about": "These values are gathered from the members' own records, and the series may have further members that aren't given here. A pair of members is compared in the methods that have both. The methods disagree on it if two put it in opposite orders, each by more than any stated margin, and it's otherwise too close to tell if one is within that margin. Signs are counted likewise. A percentage is null where the mean size is within the margin. Agreement between methods doesn't show that they're right.", "quantities": [{"quantity": "barrier for hopping along the step's foot, in eV", "methods_and_checks": ["Plane-wave PAW in the DFT code. Sites and paths were searched on a learned potential that was corrected to each member's first method, and were converged in every semilocal one, while any hybrid's values are single points. The steps lie only four to six rows apart, and wider terraces weren't tried. That, the slab's thinness and its k-mesh can each move a small value by a large part of itself. A barrier for hopping is the highest saddle on the lowest route that was found from the adatom's lowest site to a copy of it, less that site's energy. Against 5 measured barriers along steps, r²SCAN+rVV10's median error is 35% (0.27 eV), and against 10 measured Ehrlich–Schwoebel barriers it is 0.15 eV (120% of their mean size), with 0.68 eV the worst. PBEsol's are 39% and 136%, and RPBE's 30% and 98%. Always guessing the median measured value would err by 18% and 0.05 eV (44%), so both miss our marks. It was noticed afterwards that one measured descent probably counts from a trap at the step's brink. Counted so, r²SCAN+rVV10's median error falls to 0.10 eV (85%), which still misses. Real steps have kinks, at which descent can be easier."], "members": [{"member": "a B step (with a triangular microfacet) of Zr(0001)", "note": "Its own record lists a doubt.", "PBEsol": 0.064, "r²SCAN+rVV10": 0.084, "RPBE": 0.071}, {"member": "an A step (with a square microfacet) of Zr(0001)", "note": "Its own record lists a doubt.", "PBEsol": 0.489, "r²SCAN+rVV10": 0.279, "RPBE": 0.289}], "agreement": {"margin": 0.02, "all methods": {"on_each_member's_sign": {"agree": 2, "disagree": 0}, "on_each_pair's_order": {"agree": 1, "disagree": 0}}, "r²SCAN+rVV10 against PBEsol": {"on_each_member's_sign": {"agree": 2, "disagree": 0}, "on_each_pair's_order": {"agree": 1, "disagree": 0}, "mean_difference": -0.095, "mean_absolute_difference_as_percent_of_the_mean_size": 41.6, "mean_absolute_difference_in_changes_between_members_as_percent_of_their_mean_size": 54.1}, "RPBE against PBEsol": {"on_each_member's_sign": {"agree": 2, "disagree": 0}, "on_each_pair's_order": {"agree": 1, "disagree": 0}, "mean_difference": -0.0965, "mean_absolute_difference_as_percent_of_the_mean_size": 37.4, "mean_absolute_difference_in_changes_between_members_as_percent_of_their_mean_size": 48.7}}}, {"quantity": "Ehrlich–Schwoebel barrier, by exchange, in eV", "methods_and_checks": ["Plane-wave PAW in the DFT code. Sites and paths were searched on a learned potential that was corrected to each member's first method, and were converged in every semilocal one, while any hybrid's values are single points. The steps lie only four to six rows apart, and wider terraces weren't tried. That, the slab's thinness and its k-mesh can each move a small value by a large part of itself. An Ehrlich–Schwoebel barrier is the descent's saddle less that of the terrace's hop. Against 5 measured barriers along steps, r²SCAN+rVV10's median error is 35% (0.27 eV), and against 10 measured Ehrlich–Schwoebel barriers it is 0.15 eV (120% of their mean size), with 0.68 eV the worst. PBEsol's are 39% and 136%, and RPBE's 30% and 98%. Always guessing the median measured value would err by 18% and 0.05 eV (44%), so both miss our marks. It was noticed afterwards that one measured descent probably counts from a trap at the step's brink. Counted so, r²SCAN+rVV10's median error falls to 0.10 eV (85%), which still misses. Real steps have kinks, at which descent can be easier."], "members": [{"member": "a B step (with a triangular microfacet) of Zr(0001)", "note": "Its own record lists a doubt.", "PBEsol": 0.308, "RPBE": 0.359}, {"member": "an A step (with a square microfacet) of Zr(0001)", "note": "Its own record lists a doubt.", "RPBE": 0.514}]}, {"quantity": "adsorption energy at the step's foot, in eV", "methods_and_checks": ["Plane-wave PAW in the DFT code. Sites and paths were searched on a learned potential that was corrected to each member's first method, and were converged in every semilocal one, while any hybrid's values are single points. The steps lie only four to six rows apart, and wider terraces weren't tried. That, the slab's thinness and its k-mesh can each move a small value by a large part of itself. An adsorption energy is from the clean slab and the free atom, and is negative where the atom binds. Against 26 measured adsorption energies of metal atoms, nearly all on metals, r²SCAN+rVV10's median error is 26% (0.53 eV; always guessing the measured median gives 15%), and it binds too strongly in 21. That misses our mark of 10%."], "members": [{"member": "a B step (with a triangular microfacet) of Zr(0001)", "note": "Its own record lists a doubt.", "PBEsol": -3.609, "r²SCAN+rVV10": -3.216, "RPBE": -2.885}, {"member": "an A step (with a square microfacet) of Zr(0001)", "note": "Its own record lists a doubt.", "PBEsol": -3.776, "r²SCAN+rVV10": -3.299, "RPBE": -2.934}], "agreement": {"margin": 0.02, "all methods": {"on_each_member's_sign": {"agree": 2, "disagree": 0}, "on_each_pair's_order": {"agree": 1, "disagree": 0}}, "r²SCAN+rVV10 against PBEsol": {"on_each_member's_sign": {"agree": 2, "disagree": 0}, "on_each_pair's_order": {"agree": 1, "disagree": 0}, "mean_difference": 0.435, "mean_absolute_difference_as_percent_of_the_mean_size": 11.8, "mean_absolute_difference_in_changes_between_members_as_percent_of_their_mean_size": 50.3}, "RPBE against PBEsol": {"on_each_member's_sign": {"agree": 2, "disagree": 0}, "on_each_pair's_order": {"agree": 1, "disagree": 0}, "mean_difference": 0.783, "mean_absolute_difference_as_percent_of_the_mean_size": 21.2, "mean_absolute_difference_in_changes_between_members_as_percent_of_their_mean_size": 70.7}}}]}